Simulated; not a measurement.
{"formula": "GaAlSb2", "space_group": "P-4m2", "property": "a dopant's or impurity's charge states, levels and formation energy", "of": {"defect": "Ba on Al's site"}, "series": ["Guests on Al's site in GaAlSb2 (P-4m2)", "Ba on Al's site in different crystals"], "results": {"r²SCAN+rVV10": {"method": {"name": "r²SCAN+rVV10 supercell at one k-point, searched from several starting structures in PBEsol, corrected for its size, and set against HSE06's band edges, with the energies of the states that are stable or nearly so from a larger supercell of 96 atoms at four k-points", "program": "VASP 6.6.1 for the supercells and the alignment of the band edges, and our DFT code for the host's permittivities, gap in HSE06 and competing phases, with our own scripts for the search, the relaxations and the size correction", "known_error": "As it's run here, 23 levels of single acceptors were 0.20 eV from measured ones on average, or 48% of their mean depth, and mostly too deep. It gave no value for 1 more, which may be the harder ones. The tests of the method as it's run here weren't blind: the calculation, and our rules for which values count, were refined after results on those cases had been seen, though nothing was fitted to them. With earlier builds and no larger supercell, a blind test missed our pass mark on 15 acceptors, whose depths were 0.20 eV from measured ones on average (75% of the mean depth), and mostly too large. Formation energies were checked only for 8 interstitial 3d metals in Si, and were 0.43 eV (16%) from measured ones on average, and mostly too low.", "formation_energies": "They are VASP's, all raised by 0.01 eV, which is our DFT code's difference from it on single points at a charge of −1, each with its own elements. That is because VASP's PAW files here are lighter."}, "values": {"host_band_gap_in_HSE06_eV": 1.09, "stable_charges": [0, -1], "further_charges_may_be_stable": true, "transition_levels": [{"charges": "0/-1", "above_valence_band_eV": 0.52, "below_conduction_band_eV": 0.57}], "formation_energy_with_fermi_level_at_valence_band_top_eV": {"0": 3.05, "-1": 3.57}, "formation_energy_with_fermi_level_in_mid_gap_eV": 3.02, "growth_for_these_energies": {"favours_the_defect": "most", "chemical_potentials_from_elements_at_0_K_eV": {"Ba": -2.47, "Al": -0.37}, "in_equilibrium_with": ["solid GaSb from the Materials Project", "solid AlSb from the Materials Project", "solid BaGa₂Sb₂ from the Materials Project", "solid BaSb₂ from the Materials Project"]}, "unpaired_electrons": {"0": 1, "-1": 0}, "capture_of_a_carrier": {"check_of_the_relaxation_energy": {"method": "r²SCAN+rVV10 in VASP, on its own structures, corrected for each cell's size", "in_the_first_supercell_at_one_k_point_eV": 0.29, "in_96_atoms_with_four_k_points_eV": 0.29}, "charge_before": 0, "captures": "electron", "zero_phonon_line_eV": 0.57, "relaxation_energy_eV": 0.29, "mean_phonon_energy_meV": null, "huang_rhys_factor": null, "classical_barrier_to_nonradiative_capture_eV": null, "emission_peak_if_radiative_eV": null, "emission_width_at_300_K_eV": null}}, "bader_charges": {"method": "Bader's partition of r²SCAN+rVV10's density in our DFT code, on VASP's structures and spins, in units of e. They are usually much smaller than formal charges.", "by_the_cell's_charge": {"0": {"guest": 1.27, "atom_that_it_replaces": 1.84, "nearest_neighbours": [{"element": "Ga", "count": 4, "mean_charge": 0.34, "in_the_perfect_crystal": 0.4}, {"element": "Sb", "count": 4, "mean_charge": -0.94, "in_the_perfect_crystal": -1.12}]}, "−1": {"guest": 1.25, "atom_that_it_replaces": 1.84, "nearest_neighbours": [{"element": "Ga", "count": 2, "mean_charge": 0.32, "in_the_perfect_crystal": 0.4}, {"element": "Al", "count": 1, "mean_charge": 1.68, "in_the_perfect_crystal": 1.84}, {"element": "Sb", "count": 5, "mean_charge": -0.99, "in_the_perfect_crystal": -1.12}]}}}, "second_code": {"method": "Our DFT code repeated the stable states in r²SCAN+rVV10 as single points on VASP's structures and spins, with its own PAW files and its own energies of the elements. It then searched each for a lower electronic state, with the spin free and the atoms held. The structures, the band edges, any change in a larger supercell and any hydrogen-like estimate are taken from the first calculation, so those aren't checked.", "levels_above_valence_band": {"(0/−1)": {"VASP_eV": 0.52, "dft_eV": 0.53, "difference_as_percent_of_the_gap": 0.9}}, "formation_energy_from_the_elements_in_mid_gap": {"VASP_eV": 0.91, "dft_eV": 0.92, "difference_as_percent": 0.8}, "search_by_charge": {"0": "It found no state more than 0.05 eV lower.", "−1": "It found no state more than 0.05 eV lower."}}}, "HSE06": {"method": {"name": "HSE06 supercell at one k-point, with the atoms relaxed from where r²SCAN+rVV10 left them after a search in PBEsol, and corrected for its size, with r²SCAN+rVV10's changes of energy in a larger supercell of 96 atoms at four k-points", "program": "Our DFT code, after the semilocal runs in VASP 6.6.1, with our own scripts for the search, the relaxations and the size correction", "known_error": "As it's run here, 22 levels of single acceptors were 0.12 eV from measured ones on average, or 29% of their mean depth. It gave no value for 2 more, which may be the harder ones. The tests of the method as it's run here weren't blind: the calculation, and our rules for which values count, were refined after results on those cases had been seen, though nothing was fitted to them."}, "values": {"host_band_gap_eV": 1.09, "stable_charges": [1, 0, -1], "transition_levels": [{"charges": "+1/0", "above_valence_band_eV": 0.35, "below_conduction_band_eV": 0.74}, {"charges": "0/-1", "above_valence_band_eV": 0.38, "below_conduction_band_eV": 0.71}], "capture_of_a_carrier": {"check_of_the_relaxation_energy": {"method": "r²SCAN+rVV10 in VASP, on its own structures, corrected for each cell's size", "in_the_first_supercell_at_one_k_point_eV": 0.29, "in_96_atoms_with_four_k_points_eV": 0.29}, "charge_before": 0, "captures": "electron", "zero_phonon_line_eV": 0.71, "relaxation_energy_eV": 0.3, "mean_phonon_energy_meV": null, "huang_rhys_factor": null, "classical_barrier_to_nonradiative_capture_eV": null, "emission_peak_if_radiative_eV": 0.41, "emission_width_at_300_K_eV": null}}}, "DD-RSH-CAM": {"method": {"name": "DD-RSH-CAM supercell at one k-point, with the atoms relaxed from where r²SCAN+rVV10 left them after a search in PBEsol, and corrected for its size, with r²SCAN+rVV10's changes of energy in a larger supercell of 96 atoms at four k-points", "program": "Our DFT code, after the semilocal runs in VASP 6.6.1, with our own scripts for the search, the relaxations and the size correction", "known_error": "As it's run here, 20 levels of single acceptors were 0.53 eV from measured ones on average, or 122% of their mean depth, and mostly too deep. We count that as a miss. It gave no value for 4 more, which may be the harder ones. The tests of the method as it's run here weren't blind: the calculation, and our rules for which values count, were refined after results on those cases had been seen, though nothing was fitted to them."}, "values": {"host_band_gap_eV": 1.16, "stable_charges": [1, -1], "further_charges_may_be_stable": true, "transition_levels": [{"charges": "+1/-1", "above_valence_band_eV": 0.4, "below_conduction_band_eV": 0.76}]}}}, "agreement": "The functionals r²SCAN+rVV10, HSE06 and DD-RSH-CAM agree that this defect can turn negative (an acceptor level), but not on whether it can also turn positive (a donor level): in r²SCAN+rVV10 it is stable at a charge of 0 and −1; in HSE06 at +1, 0 and −1; in DD-RSH-CAM at +1 and −1. A level counts here however deep it is, and needn't dope the crystal. In r²SCAN+rVV10 a state at a disputed charge isn't counted, so that difference may not be real. Further charges may be stable in r²SCAN+rVV10 and DD-RSH-CAM. The one level that can be compared is (0/−1): r²SCAN+rVV10 and HSE06 put it 48% and 35% of the way up their gaps, and differ by 13% of the gap. These results aren't independent: the hybrids start from r²SCAN+rVV10's structures and spins, or from each other's, and try no other charge, and r²SCAN+rVV10 takes HSE06's band edges.", "formation_energy_from_the_elements_in_mid_gap": {"about": "The guest comes from its element at 0 K, and any atom that it replaces returns to its own, so no compound limits their chemical potentials. The Fermi level is in the middle of HSE06's gap, and each method has its own lowest charge there. The elements have r²SCAN's structures and magnetic orders in each method, but for weak moments and moves worth under 0.05 eV, and any change that r²SCAN found in a larger supercell is added in each. Unless it's noted otherwise, the r²SCAN and rev-vdW-DF2 values are VASP's, shifted by our DFT code's difference from it on single points in r²SCAN. The HSE06 value comes from the same code and supercells as its levels, with no dispersion forces. The rev-vdW-DF2 value comes from single points in VASP on r²SCAN's structures and spins, at each charge within 0.5 eV of the lowest in r²SCAN. HSE06's and rev-vdW-DF2's formation energies haven't been checked against measurements.", "r²SCAN+rVV10": {"program": "VASP, shifted towards our DFT code", "charge": -1, "energy_eV": 0.92}, "HSE06": {"program": "our DFT code", "charge": -1, "energy_eV": 1.16, "by_charge_with_fermi_level_at_valence_band_top_eV": {"+1": 0.98, "0": 1.33, "−1": 1.71}}, "rev-vdW-DF2": {"program": "VASP, shifted towards our DFT code", "charge": -1, "energy_eV": 0.81}, "agreement": {"on_the_sign": "they agree", "spread_eV": 0.35, "spread_as_percent_of_the_mean_size": 36}}, "explaining_quantities": {"about": "These are for the first supercell, and the charges that came out stable, except those whose energy is only an estimate. Each functional relaxes from the last one's structure, and stops once it's predicted to gain under 8 meV more (16 in r²SCAN, after its first step), so distances may be a few hundredths of an Å off its own minimum, or still the last one's. One k-point can split bonds that should be equal, by as much as 6% for a soft centre in a narrow gap, and so a splitting of that size doesn't show a real distortion. A guest's move off its site may be false too. Orbitals are Kohn–Sham ones at the supercell's one k-point, which misses the band edges, and count from that functional's own valence-band top with no correction for the cell's charge, so they aren't transition levels. The nearest atoms needn't all be bonded.", "host_band_edges_on_r²SCAN+rVV10's_structure_with_the_mean_potentials_aligned": {"r²SCAN+rVV10": {"valence_band_top_eV": 0.0, "conduction_band_bottom_eV": 0.73}, "HSE06": {"valence_band_top_eV": -0.23, "conduction_band_bottom_eV": 0.86}}, "host_static_permittivity_in_r²SCAN_principal_values": [13.6, 13.6, 13.6], "r²SCAN+rVV10": {"moments_and_shares": "within VASP's atomic spheres", "nearest_atoms_of_the_replaced_atom_Å": {"Sb": [2.66, 2.66, 2.66, 2.66]}, "by_charge": {"0": {"nearest_atoms_Å": {"Sb": [3.17, 3.19, 3.36, 3.4, 3.92], "Ga": [3.7, 3.76, 3.79, 3.87]}, "guest_off_its_site_Å": 1.23, "largest_move_of_a_host_atom_Å": 1.15, "the_cell's_moment_μB": 1, "moment_on_the_guest_μB": 0.02, "highest_filled_orbital": {"eV": 0.21, "percent_on_the_guest": 4}, "lowest_empty_orbital": {"eV": 0.54, "percent_on_the_guest": 4}}, "-1": {"nearest_atoms_Å": {"Sb": [3.16, 3.19, 3.23, 3.53, 3.79, 3.95], "Al": [3.33], "Ga": [3.66, 3.76, 3.96]}, "guest_off_its_site_Å": 1.41, "largest_move_of_a_host_atom_Å": 1.5, "the_cell's_moment_μB": 0, "highest_filled_orbital": {"eV": 0.05, "percent_on_the_guest": 4}, "lowest_empty_orbital": {"eV": 1.39, "percent_on_the_guest": 2}}}}, "HSE06": {"moments_and_shares": "Hirshfeld's and Voronoi's, in our DFT code", "nearest_atoms_of_the_replaced_atom_Å": {"Sb": [2.65, 2.65, 2.66, 2.66]}, "by_charge": {"+1": {"nearest_atoms_Å": {"Sb": [3.12, 3.12, 3.37, 3.39, 3.82], "Ga": [3.67, 3.69, 3.77, 3.81]}, "guest_off_its_site_Å": 1.27, "largest_move_of_a_host_atom_Å": 1.02, "the_cell's_moment_μB": 0, "highest_filled_orbital": {"eV": -0.33, "percent_on_the_guest": 4}, "lowest_empty_orbital": {"eV": 0.69, "percent_on_the_guest": 4}}, "0": {"nearest_atoms_Å": {"Sb": [3.18, 3.2, 3.33, 3.37, 3.97], "Ga": [3.72, 3.79, 3.81, 3.9]}, "guest_off_its_site_Å": 1.18, "largest_move_of_a_host_atom_Å": 1.14, "the_cell's_moment_μB": 1, "moment_on_the_guest_μB": 0.06, "highest_filled_orbital": {"eV": 0.19, "percent_on_the_guest": 4}, "lowest_empty_orbital": {"eV": 0.75, "percent_on_the_guest": 5}}, "-1": {"nearest_atoms_Å": {"Sb": [3.16, 3.19, 3.24, 3.46, 3.87], "Al": [3.35], "Ga": [3.75, 3.87]}, "guest_off_its_site_Å": 1.32, "largest_move_of_a_host_atom_Å": 1.5, "the_cell's_moment_μB": 0, "highest_filled_orbital": {"eV": 0.02, "percent_on_the_guest": 4}, "lowest_empty_orbital": {"eV": 1.75, "percent_on_the_guest": 4}}}}, "DD-RSH-CAM": {"moments_and_shares": "Hirshfeld's and Voronoi's, in our DFT code", "nearest_atoms_of_the_replaced_atom_Å": {"Sb": [2.65, 2.65, 2.65, 2.65]}, "by_charge": {"+1": {"nearest_atoms_Å": {"Sb": [3.13, 3.13, 3.36, 3.38, 3.8, 3.91], "Ga": [3.65, 3.68, 3.76, 3.8]}, "guest_off_its_site_Å": 1.29, "largest_move_of_a_host_atom_Å": 1.04, "the_cell's_moment_μB": 0, "highest_filled_orbital": {"eV": -0.33, "percent_on_the_guest": 4}, "lowest_empty_orbital": {"eV": 0.77, "percent_on_the_guest": 4}}, "-1": {"nearest_atoms_Å": {"Sb": [3.16, 3.19, 3.24, 3.47, 3.81], "Al": [3.33], "Ga": [3.71, 3.83, 3.94]}, "guest_off_its_site_Å": 1.37, "largest_move_of_a_host_atom_Å": 1.53, "the_cell's_moment_μB": 0, "highest_filled_orbital": {"eV": 0.02, "percent_on_the_guest": 4}, "lowest_empty_orbital": {"eV": 1.75, "percent_on_the_guest": 3}}}}}, "structure": {"host": {"relaxed_in": "r²SCAN+rVV10", "relaxed_by": "our DFT code", "cell": {"a": 4.338, "c": 6.129}, "sites": [["Ga", "1a", 0, 0, 0], ["Al", "1c", 0.5, 0.5, 0.5], ["Sb", "2g", 0, 0.5, 0.2487]], "starting_structure": "an ordered model of a disordered alloy, made by putting other elements into a structure from the Materials Project or the Crystallography Open Database and relaxing it with the learned potential PET-OMat"}, "defect_in_r²SCAN+rVV10": {"supercell_vectors_Å": [[-4.338, -8.677, -6.129], [4.338, -8.677, 6.129], [-8.677, 4.338, 6.129]], "the_16_nearest_atoms_from_the_guest_by_charge_Å": {"0": [["Sb", -0.11, -3.05, 0.86], ["Sb", -0.1, 3.04, 0.97], ["Sb", 1.93, -0.08, -2.75], ["Sb", -2.14, -0.08, -2.65], ["Ga", 2.18, 2.22, 1.99], ["Ga", 2.18, -2.35, 1.96], ["Ga", -2.42, 2.18, 1.94], ["Ga", -2.41, -2.32, 1.93], ["Sb", 2.05, -0.07, 3.34], ["Sb", -2.26, -0.08, 3.36], ["Al", 4.1, -0.04, -1.25], ["Al", -0.02, 4.3, -1.28], ["Al", -4.41, -0.06, -1.31], ["Al", 0.0, -4.48, -1.27], ["Sb", 4.19, 2.11, 0.31], ["Sb", 4.22, -2.24, 0.28]], "-1": [["Sb", 2.25, 1.67, -1.48], ["Sb", -2.42, 1.53, -1.41], ["Sb", -0.13, -2.0, 2.54], ["Al", -0.11, -3.33, 0.18], ["Sb", -0.05, 3.14, 1.6], ["Ga", 2.16, -0.59, -2.89], ["Ga", -2.37, -0.68, -2.84], ["Sb", 2.06, -2.87, -1.38], ["Sb", -2.26, -2.94, -1.37], ["Ga", 2.11, -0.79, 3.25], ["Ga", -2.36, -0.79, 3.26], ["Sb", -0.13, -0.78, -4.31], ["Al", 4.34, 1.43, 0.08], ["Sb", 4.23, -0.74, 1.64], ["Al", -4.54, 1.42, 0.11], ["Sb", -4.48, -0.75, 1.66]]}}}, "notes": {"on all the methods": ["Charges from +1 to −1 were calculated, in a supercell of 48 atoms whose images lie 11.5 Å apart. There, at one mean-value k-point, away from Γ, VASP relaxed 51 defect structures with PBEsol, and then, with r²SCAN+rVV10, the best at each charge that the defect held. A relaxation stops, often at its first step in the second functional, once it is predicted to gain under 4 meV more in the first or 8 meV in the second (16 after its first step), and that gain is counted. One that runs out of steps may have up to 50 meV left. The size correction (after Kumagai and Oba) uses a static permittivity of 13.6. Of the structures in PBEsol, 36 began from random distortions, at charges of +1, 0 and −1. Where PBEsol left other forms near the best there, the lowest few were relaxed in r²SCAN+rVV10 too. Last, four in PBEsol began from the best structure of a nearby charge. That stage found no clearly lower state that is counted. Since the first supercell's size can decide between close structures, three more of them, at a charge of −1, were relaxed in r²SCAN+rVV10 in a larger one too. No clearly lower state came of that.", "Only the nearest neighbours are listed, so longer bonds may be left out.", "Every value leaves out spin–orbit coupling, which in r²SCAN+rVV10 narrows the host's gap by 0.21 eV (28%).", "The host was relaxed with its symmetry kept. On a coarser k-mesh that both codes took, VASP's gap with the supercell's PAW files differs from our DFT code's in HSE06 by +0.032 eV (+2.9%), and in DD-RSH-CAM by +0.132 eV (+11.2%). The conduction-band bottom is set by our DFT code's gap, so depths below it from VASP's cells would change by as much against VASP's own.", "DD-RSH-CAM's share of exact exchange comes from the electronic permittivity in r²SCAN, and wasn't made self-consistent. Fitted to the screening in the random-phase approximation on r²SCAN's bands, its inverse range is 1.15 Å⁻¹.", "The search can still miss a lower structure. In 91 settled defects of a random sample, twelve further random starting structures at each charge that they held lowered the least energy at some Fermi level by over 0.1 eV in 11, in r²SCAN's first supercell. The median of those falls was 0.4 eV (17% of the gap), and the largest 1.9 eV. Counting unstable charges too, 27 of 424 states fell by over 0.1 eV. This record's values include no such further random structures.", "To scale any error here, 0.1 eV is 9.1% of this crystal's gap in HSE06. The tests and other runs of ours that the methods' notes cite mostly used earlier builds of the programs."], "on r²SCAN+rVV10": ["Aligned by the mean electrostatic potential, HSE06's valence-band top lies 0.23 eV below r²SCAN+rVV10's, and its conduction-band bottom 0.13 eV above r²SCAN+rVV10's, whose gap is 0.73 eV with the supercell's settings. Unless it is said below, a deep level stays put while those edges move, so its depth changes by that edge's shift.", "With r²SCAN+rVV10, VASP also relaxed the states that are stable or nearly so in a larger supercell, of 96 atoms whose images lie 15.0 Å apart, and corrected them likewise. That changed their energies by +0.14 eV at 0 and +0.07 eV at −1. In that cell they and the perfect crystal were last relaxed with four k-points in place of one, which by itself changed their energies by up to 0.04 eV. The results include those changes, while the structures and the relaxation that follows a capture are the first cell's. Any other charge takes the change of the nearest one that was repeated. Counting from the valence-band top, the first cell alone gave (0/−1) at 0.59 eV. A still larger cell might move the formation energy by up to as much again, either way.", "It isn't clear whether one of its orbitals shifts with a band edge from r²SCAN to HSE06, which leaves its donor level (between 0.61 and 1.09 eV below the conduction-band bottom) unsettled.", "At a charge of −1, it has 5 Sb at 3.16 to 3.79 Å, 1 Al at 3.33 Å and 2 Ga at 3.66 to 3.76 Å, where Al had 4 Sb at 2.66 Å, and lies 1.4 Å off the site, and one Sb atom has moved 1.5 Å away from the defect's site. At a charge of 0, with one unpaired electron and 50% of the atoms' spin on two Sb, it has 4 Sb at 3.17 to 3.40 Å and 4 Ga at 3.70 to 3.87 Å, where Al had 4 Sb at 2.66 Å, and lies 1.2 Å off the site, and 2 Sb atoms have moved 1.0 to 1.1 Å away from the defect's site.", "These energies put the crystal 4 meV per atom above its competing phases of other formulas, which is within the functional's error, so it is taken as level with them, which narrows the chemical potentials' range or fixes them.", "At a charge of 0 the defect can capture an electron from the conduction-band bottom, which frees 0.57 eV. The atoms then rearrange, by 28.4 amu^½ Å in mass-weighted distance, and give 0.29 eV to phonons, so the emission peaks at 0.29 eV. An atom moves by 1.5 Å or more, even to the nearest copy of the final structure. Any error in HSE06's gap passes into these energies. So this capture's relaxation probably includes a step from one well to another, which one pair of parabolas doesn't describe, and no phonon energy, Huang–Rhys factor, barrier or width is given. By these energies so much of what the capture frees goes to phonons that it would hardly give light, so its peak is only for information. In our tests of an earlier version of this method in GaN, emission peaks were 0.15 to 0.9 eV too low, or 4 to 26% of its gap.", "These further numbers aren't settled. A state at a charge of +1 isn't counted, since a carrier is too loosely held for this method to be trusted on its energy. If it is counted, then by r²SCAN+rVV10's own states, at +1, 0 and −1, (+1/0) lies 0.02 eV above the valence-band top. A carrier in a wide orbital is counted from its band edge there, and moves with it from r²SCAN to HSE06. The energy of so spread a hole depends on the cell. At its one k-point, the perfect crystal's highest filled level lies 0.16 eV below the valence-band top.", "The supercell's shape and volume were held, and the strain around this Ba reaches its images, so the formation energies may be too high or too low.", "The chemical potentials rest on energies at 0 K in r²SCAN+rVV10, by our DFT code, of the elements, the host and any competing phases, each relaxed within its symmetry and searched for lower magnetic states in small cells. Those phases were picked from lists of known and predicted crystals by earlier calculations and learned potentials' estimates, so one may have been missed. Unmeasured cells that seem to be only the host with a little of the guest weren't counted."], "on HSE06": ["Our DFT code then relaxed the perfect cell and three of the defect's structures in HSE06, on the same lattice but without dispersion forces. The perfect cell's atoms moved by up to 0.01 Å, which gained 0.00 eV, and the defect's structures were given the same moves beforehand. The valence-band top and the gap of 1.09 eV are HSE06's by our DFT code for the crystal's own cell, whose atoms were relaxed likewise, but on a k-mesh and with its symmetry kept. That hardly changed the gap.", "At each structure's end our DFT code searched for a lower electronic state, with the net spin free. The atoms were held in that search, so it can miss a state that is lower only once they have moved. For the states that count it found none more than 0.03 eV lower.", "With r²SCAN+rVV10, VASP also relaxed the states that are stable or nearly so in a larger supercell, of 96 atoms whose images lie 15.0 Å apart, and corrected them likewise. That changed their energies by +0.14 eV at 0 and +0.07 eV at −1. In that cell they and the perfect crystal were last relaxed with four k-points in place of one, which by itself changed their energies by up to 0.04 eV. HSE06 wasn't run in that cell, and its energies at those charges are given the same changes. Any other charge takes the change of the nearest one that was repeated.", "As the Fermi level rises through the gap, the defect's charge goes from +1 to 0, then −1. (+1/0) lies 0.35 eV above the valence-band top and 0.74 eV below the conduction-band bottom. (0/−1) lies 0.38 eV above the valence-band top and 0.71 eV below the conduction-band bottom.", "Counting from the valence-band top, the study from r²SCAN+rVV10's energies, in the same gap, has (0/−1) at 0.52 eV.", "At a charge of −1, it has 4 Sb at 3.16 to 3.46 Å, 1 Al at 3.35 Å and 1 Ga at 3.75 Å, where Al had 4 Sb at 2.66 Å, and lies 1.3 Å off the site, and one Sb atom has moved 1.5 Å away from the defect's site. At a charge of 0, with one unpaired electron and 45% of the atoms' spin on two Sb, it has 4 Sb at 3.18 to 3.37 Å and 3 Ga at 3.72 to 3.81 Å, where Al had 4 Sb at 2.66 Å, and lies 1.2 Å off the site, and 2 Sb atoms have moved 1.0 to 1.1 Å away from the defect's site. At a charge of +1, it has 4 Sb at 3.12 to 3.39 Å and 3 Ga at 3.67 to 3.77 Å, where Al had 4 Sb at 2.66 Å, and lies 1.3 Å off the site, and 2 Sb atoms have moved 0.9 to 1.0 Å away from the defect's site.", "The defect's own relaxation in HSE06 gained 0.01 eV at +1, 0.01 eV at 0 and 0.04 eV at −1.", "At a charge of 0 the defect can capture an electron from the conduction-band bottom, which frees 0.71 eV. The atoms then move, by 24.4 amu^½ Å in mass-weighted distance, and give 0.30 eV to phonons, so the emission peaks at 0.41 eV. Any error in HSE06's gap passes into these energies. So this capture's relaxation probably includes a step from one well to another, which one pair of parabolas doesn't describe, and no phonon energy, Huang–Rhys factor, barrier or width is given. This hybrid's light, as it's calculated here, wasn't checked against measurement.", "The charge 0 is stable by only 0.02 eV, which is within this method's error, so it may not be stable at all.", "This Ba has no valence electron left to give once the defect's charge is −1, so at +1 the further holes are on the host's atoms."], "on DD-RSH-CAM": ["Our DFT code then relaxed the perfect cell and three of the defect's structures in DD-RSH-CAM, on the same lattice but without dispersion forces. The perfect cell's atoms moved by up to 0.02 Å, which gained 0.02 eV, and the defect's structures were given the same moves beforehand. The valence-band top and the gap of 1.16 eV are DD-RSH-CAM's by our DFT code for the crystal's own cell, whose atoms were relaxed likewise, but on a k-mesh and with its symmetry kept. That narrowed the gap by 0.01 eV. DD-RSH-CAM's share of exact exchange falls from 100% at short range to 8% at long range, which is the inverse of the crystal's electronic permittivity, and is half way between at 0.4 Å.", "At each structure's end our DFT code searched for a lower electronic state, with the net spin free. The atoms were held in that search, so it can miss a state that is lower only once they have moved. For the states that count it found none more than 0.03 eV lower.", "With r²SCAN+rVV10, VASP also relaxed the states that are stable or nearly so in a larger supercell, of 96 atoms whose images lie 15.0 Å apart, and corrected them likewise. That changed their energies by +0.14 eV at 0 and +0.07 eV at −1. In that cell they and the perfect crystal were last relaxed with four k-points in place of one, which by itself changed their energies by up to 0.04 eV. DD-RSH-CAM wasn't run in that cell, and its energies at those charges are given the same changes. Any other charge takes the change of the nearest one that was repeated.", "As the Fermi level rises through the gap, the defect's charge goes from +1 to −1. (+1/−1) lies 0.40 eV above the valence-band top and 0.76 eV below the conduction-band bottom. It takes more than one electron at once, but there the charge 0 lies 0.00 eV higher, so near that a negative U isn't shown.", "Counting from the valence-band top, the study from r²SCAN+rVV10's energies, in HSE06's gap of 1.1 eV, has (0/−1) at 0.52 eV. That puts (0/−1) 0.57 eV below HSE06's conduction-band bottom.", "At a charge of −1, it has 5 Sb at 3.16 to 3.81 Å, 1 Al at 3.33 Å and 2 Ga at 3.71 to 3.83 Å, where Al had 4 Sb at 2.65 Å, and lies 1.4 Å off the site, and one Sb atom has moved 1.5 Å away from the defect's site. At a charge of +1, it has 5 Sb at 3.13 to 3.80 Å and 4 Ga at 3.65 to 3.80 Å, where Al had 4 Sb at 2.65 Å, and lies 1.3 Å off the site, and 2 Sb atoms have moved 0.9 to 1.0 Å away from the defect's site.", "The defect's own relaxation in DD-RSH-CAM gained 0.01 eV at +1, 0.01 eV at 0 and 0.02 eV at −1.", "The following capture's numbers are only for information, and aren't settled, since one of its two states isn't counted as stable. At a charge of 0 the defect can capture an electron from the conduction-band bottom, which frees 0.77 eV. The atoms then rearrange, by 27.7 amu^½ Å in mass-weighted distance, and give 0.32 eV to phonons, so the emission peaks at 0.45 eV. An atom moves by 1.5 Å or more, even to the nearest copy of the final structure. Any error in DD-RSH-CAM's gap passes into these energies. So this capture's relaxation probably includes a step from one well to another, which one pair of parabolas doesn't describe, and no phonon energy, Huang–Rhys factor, barrier or width is given. This capture is at the level (0/−1), 0.39 eV above the valence-band top and 0.77 eV below the conduction-band bottom. That isn't among the levels above, since the state at a charge of 0 misses being stable by 0.00 eV where it comes nearest. In that state, with one unpaired electron and 44% of the atoms' spin on two Sb, it has 4 Sb at 3.19 to 3.36 Å and 3 Ga at 3.71 to 3.80 Å, where Al had 4 Sb at 2.65 Å, and lies 1.2 Å off the site, and 2 Sb atoms have moved 1.0 to 1.2 Å away from the defect's site.", "This Ba has no valence electron left to give once the defect's charge is −1, so at +1 the further holes are on the host's atoms."]}, "run_times": ["HSE06 single point, with a search for lower states, in our DFT code, 2 runs (48 atoms): 128 to 153 s each on 8 vCPUs (AMD EPYC, Intel Xeon).", "HSE06 relaxation, with a search for lower states, in our DFT code, 5 runs (48 atoms): 73 to 609 s each on 8 vCPUs (AMD EPYC, Intel Xeon).", "HSE06 band edges of the host in our DFT code (4 atoms): 7 s on 16 vCPUs (AMD EPYC).", "HSE06 relaxation of the host's own cell in our DFT code (4 atoms): 20 s on 8 vCPUs (Intel Xeon).", "HSE06 band edges of the host in our DFT code (4 atoms): 28 s on 8 vCPUs (Intel Xeon).", "DD-RSH-CAM single point, with a search for lower states, in our DFT code, 2 runs (48 atoms): 79 to 149 s each on 8 vCPUs (AMD EPYC).", "DD-RSH-CAM relaxation, with a search for lower states, in our DFT code, 5 runs (48 atoms): 109 to 636 s each on 8 vCPUs (AMD EPYC, Intel Xeon).", "DD-RSH-CAM band edges of the host in our DFT code (4 atoms): 7 s on 16 vCPUs (AMD EPYC).", "DD-RSH-CAM relaxation of the host's own cell in our DFT code (4 atoms): 11 s on 8 vCPUs (AMD EPYC).", "DD-RSH-CAM band edges of the host in our DFT code (4 atoms): 43 s on 8 vCPUs (Intel Xeon).", "HSE06 single point of a reference in our DFT code, 2 runs (1 atoms): 9 to 11 s each on 8 vCPUs (AMD EPYC).", "r²SCAN+rVV10 single point, with a search for lower states, in our DFT code, 3 runs (48 atoms): 32 to 52 s each on 8 vCPUs (AMD EPYC).", "r²SCAN+rVV10 single point of a reference in our DFT code, 2 runs (1 atoms): 3 to 4 s each on 8 vCPUs (AMD EPYC)."]}